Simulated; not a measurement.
{"property": "core-level binding energies and their shifts (XPS)", "surface": "bare MgO(100)", "species": "HNMe2 (dimethylamine), adsorbed whole. Its N is bonded to 1 Mg of the surface.", "structure_from": "r²SCAN+rVV10 in our DFT code relaxed it, after a search with a learned potential. It's the lowest structure found in which the adsorbate stays whole, and its reactions, which may lead lower, weren't searched for. In that functional it lies at -0.85 eV from the clean slab and the free adsorbate.", "series": ["Core levels after adsorption of HNMe2 on bare oxides, changing the oxide"], "slab": "The slab was cut from the bulk crystal, with 3 planes, of which the lowest is held. Its back is bare and relaxed. Here its cell has 48 Mg, 48 O, 2 C, N and 7 H in all, on 1.41 nm², which makes 0.71 of the added species per nm².", "definition": "A binding energy is the energy that takes one electron out of that atom's core shell, with the other electrons relaxed and the nuclei held, as in the main line of an X-ray photoelectron spectrum (XPS). It counts from the clean face's vacuum level, with the substrate's own lines held where they are on the clean face, as spectra are aligned in practice. A measured spectrum counts from the sample's Fermi level, and so lies several eV lower, so it's the distances between the lines here, the substrate's included, that compare with one. A shift is this line less the other, so that a positive one is a higher binding energy. Its initial-state part is the change in the depth of the shell's Kohn–Sham level without a hole, and its final-state part is the rest, which is negative where the hole is better screened. Satellites, multiplets and vibrations are left out.", "method": "Plane-wave PAW DFT in VASP 6.6.1, in r²SCAN, HSE06 and PBEsol, all on that one structure, with a cutoff of 450 eV, real-space projectors, Gaussian smearing of 0.05 eV, the Γ point, and the Coulomb kernel cut off across the vacuum. The PAW files are Mg_GW, O, C, N_GW and H. Each energy is the difference of two self-consistent total energies, with and without the hole (ΔSCF). The hole is spherical and has no spin, and the rest of the core is frozen. The runs have no spin. The electron leaves the slab. Our own classical correction turns the thin slab, with a hole in every cell, into a thick solid with one hole. It treats the hole as a charge in a layered dielectric (after Komsa and Pasquarello, Phys. Rev. Lett. 110, 095505, 2013), whose permittivity is the slab's own answer to a field in r²SCAN. With a hole the bands' fillings are held, with few or no empty bands, so VASP's warnings of too few bands and of their order are expected. The energy is minimised until a step gains under 3 meV, or for at most 16 steps (twice, if those still gain over 30), in PBEsol from the ground state's orbitals, and then in each other functional from the last one's. That aims at the state which grows out of the ground state, though where the hole pulls an empty level down, electrons can drift into it. Charges are Bader's, from critic2, and count the hole's own. They're only a rough guide to a shift, since a hole makes its atom's basin swell, and the border between two atoms of one element moves easily. So a species' gain of Bader electrons overstates what the hole draws from the slab, most of all where its atom is bonded to the surface. A bond here is a distance within about 0.4 Å of the sum of two covalent radii.", "scale": "The calculation gives only differences, so each functional is made to match one measured line of each element, which no shift depends on: N 1s at 405.52 eV in NH3 gas (as given by Jana and Herbert, 2023); C 1s at 290.84 eV in CH4 gas (as given by Wang and Chong, 2025); Mg 2p3/2 at 49.5 eV from the Fermi level in magnesium (as given by the X-Ray Data Booklet), with HSE06 made to match r²SCAN on MgCp2 gas instead; O 1s at 539.9 eV in H2O gas (as given by Ozaki et al., 2016). ", "known_errors": "Our lab check was on OH, water and small molecules on oxides, half of them on TiO₂. r²SCAN missed 14 measured shifts between two lines of one element in one sample by 0.30 eV on average, or 11% of their mean size (HSE06 by 0.31 eV and PBEsol by 0.29 eV), and by 1.1 at most, and had the right sign in 14 of the 14 of 0.2 eV or more. It missed 4 distances between lines of unlike elements by 0.34 eV on average, or 0.16% (HSE06 by 0.26 eV and PBEsol by 0.53 eV), and by 0.5 at most. That met our own marks. The scale of Mg is set in a metallic crystal, and carries over to other materials less well. On such scales r²SCAN's binding energies of gases were off from measurements by -0.1 to +0.1 eV for Sn, -1.2 to -0.3 eV for Ti, -1.1 to -0.3 eV for Cr, +0.3 to +0.4 eV for Fe and +0.2 to +0.9 eV for Co (at most 0.3%), and no other element was tested. A distance between such a line and another element's has that error too, and shifts between like compounds should be surer. On the molecules by which we chose the PAW files, r²SCAN's shifts differed on average from those of all-electron PySCF, whose whole core relaxes, by 0.04 eV for N (1%; 8 molecules; 0.02 eV in the final-state part alone), 0.05 eV for C (1%; 10 molecules; 0.03 eV in the final-state part alone), 0.29 eV for Mg (12%; 4 molecules; 0.07 eV in the final-state part alone) and 0.03 eV for O (2%; 8 molecules; 0.05 eV in the final-state part alone). In tests on a few insulators and semiconductors, a line moved by 0.03 eV on average and 0.16 at most with the holes twice as far apart, at the same coverage (21 holes, in PBEsol); by 0.03 eV on average and 0.10 at most with a thicker slab (9 holes, in PBEsol); by 0.01 eV on average and 0.08 at most with a finer k-mesh (15 holes, in PBEsol); by 0.03 eV on average and 0.13 at most with a cutoff of 600 eV and exact projectors (9 holes, in r²SCAN). Between our thin slabs of one compound, the distance of the substrate's own lines from each other varies by up to about 0.4 eV (0.7 in SrTiO₃). No shift of a surface species from a free molecule was checked against measurements, and such a one also has the error of the face's vacuum level. The lines are for this coverage, and include the field of the species in the other cells. In three PBEsol tests outside metals, a quarter of the coverage moved a line by 0.14 to 0.37 eV, or 14 to 27% of the species' change to the vacuum level. A line also depends on its structure: bonds 0.02 Å shorter moved one molecule's Hf 4f by 0.22 eV.", "substrate": {"about": "Its own lines are of a hole on one atom near the clean slab's middle, which is only 2 Å under its outermost atoms, moved by their initial-state shifts to the mean of that element's atoms there.", "binding_energy_eV": {"Mg 2p3/2": {"r²SCAN": 53.14, "HSE06": 53.14, "PBEsol": 53.01}, "O 1s": {"r²SCAN": 533.87, "HSE06": 533.69, "PBEsol": 534.04}}, "electronic_permittivity_in_the_slab's_middle_in_r²SCAN": 3.2, "change_of_the_vacuum_level_from_the_clean_face's_in_r²SCAN_eV": -0.4}, "lines": [{"line": "N 1s", "atom": "N1", "which_is": "N in HNMe2, bonded to H and 2 C, and to Mg of the surface", "atoms_like_it_with_itself": 1, "bond_lengths_ang": {"H": [1.02], "C": [1.46, 1.46], "surface Mg": [2.28]}, "height_over_the_clean_face's_outermost_heavy_atom_ang": 2.4, "binding_energy_eV": {"r²SCAN": 404.74, "HSE06": 404.76, "PBEsol": 404.79}, "shifts": [{"from": "free HNMe2's N bonded to H and 2 C", "eV": {"r²SCAN": -0.12, "HSE06": -0.12, "PBEsol": -0.18}, "initial-state_part_in_r²SCAN_eV": 1.01, "final-state_part_in_r²SCAN_eV": -1.13}], "in_r²SCAN": {"bader_charge_without_and_with_the_hole_e": [-1.17, -1.19], "species'_gain_of_bader_electrons_with_the_hole": 0.1, "correction_for_the_hole's_images_already_included_eV": 2.26}}, {"line": "C 1s", "atom": "C2", "which_is": "C in HNMe2, bonded to 3 H and N", "atoms_like_it_with_itself": 2, "bond_lengths_ang": {"H": [1.09, 1.09, 1.1], "N": [1.46]}, "height_over_the_clean_face's_outermost_heavy_atom_ang": 3.0, "binding_energy_eV": {"r²SCAN": 290.91, "HSE06": 290.93, "PBEsol": 290.84}, "shifts": [{"from": "free HNMe2's C bonded to 3 H and N", "eV": {"r²SCAN": -0.5, "HSE06": -0.49, "PBEsol": -0.57}, "initial-state_part_in_r²SCAN_eV": 0.57, "final-state_part_in_r²SCAN_eV": -1.07}], "in_r²SCAN": {"bader_charge_without_and_with_the_hole_e": [0.38, -0.78], "species'_gain_of_bader_electrons_with_the_hole": 0.1, "correction_for_the_hole's_images_already_included_eV": 2.31}}, {"line": "Mg 2p3/2", "atom": "Mg3", "which_is": "surface Mg bonded to 5 O, and to N of the species", "atoms_like_it_with_itself": 1, "bond_lengths_ang": {"O": [2.11, 2.12, 2.12, 2.13, 2.21], "species N": [2.28]}, "height_over_the_clean_face's_outermost_heavy_atom_ang": 0.1, "binding_energy_eV": {"r²SCAN": 53.51, "HSE06": 53.56, "PBEsol": 53.37}, "shifts": [{"from": "the substrate's own line", "eV": {"r²SCAN": 0.37, "HSE06": 0.42, "PBEsol": 0.37}, "initial-state_part_in_r²SCAN_eV": 0.19, "final-state_part_in_r²SCAN_eV": 0.18}], "in_r²SCAN": {"bader_charge_without_and_with_the_hole_e": [1.68, 2.27], "correction_for_the_hole's_images_already_included_eV": 1.95}}], "agreement_of_the_functionals": {"shifts_whose_sign_they_agree_on": 3, "shifts_whose_sign_they_disagree_on": 0, "their_mean_span": "0.06 eV, or 20% of the shifts' mean size"}, "clean_face's_top_atoms'_binding_energies_in_r²SCAN_eV": ["Mg bonded to 5 O, 0.0 Å deep: 53.87"], "structure": {"about": "In Å, with z along the outward normal. The atoms with lines are numbered, and the rest of the species and the slab's nearest atoms follow.", "cell_ang": [[11.866, 0.0, 0.0], [0.0, 11.866, 0.0], [0.0, 0.0, 19.0]], "atoms": ["N1 0.00 0.00 0.00", "C2 -0.46 -1.24 0.62", "Mg3 0.01 -0.02 -2.28", "C 1.25 0.45 0.61", "H 1.56 1.39 0.16", "H 1.18 0.56 1.70", "H 2.02 -0.30 0.40", "H -0.71 0.72 0.13", "H -1.41 -1.54 0.17", "H -0.57 -1.16 1.71", "H 0.27 -2.02 0.41", "O 1.51 -1.51 -2.38", "O -1.50 -1.51 -2.39", "O 1.50 1.49 -2.39", "O -1.49 1.49 -2.36", "O 0.00 -0.01 -4.49", "Mg 0.00 -2.98 -2.44", "Mg 2.97 -0.01 -2.44", "Mg -2.96 -0.01 -2.44", "Mg 0.01 2.96 -2.44", "Mg 1.48 -1.48 -4.49", "Mg -1.47 -1.48 -4.50", "Mg 1.48 1.47 -4.50", "Mg -1.47 1.47 -4.49", "Mg 2.97 2.96 -2.44", "Mg -2.96 -2.98 -2.44"]}, "run_times": ["the ground state of a slab in VASP, in PBEsol and then r²SCAN and then HSE06, with its answer to a field (106 atoms): 674 s on 16 vCPUs (AMD EPYC).", "a core hole of a slab in VASP, in PBEsol and then r²SCAN and then HSE06, 3 runs (106 atoms): 309 to 451 s each on 16 vCPUs (AMD EPYC, Intel Xeon)."]}